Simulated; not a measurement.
{"formula": "Ba2MgGe2O7", "space_group": "P-42_1m", "property": "point defect", "of": {"defect": "Li on Mg's site"}, "method": {"name": "r²SCAN supercell at one k-point, searched from several starting structures in PBEsol, corrected for its size, and set against HSE06's band edges", "program": "VASP 6.6.1, with our DFT code for the band edges and the permittivity, and pydefect 0.10.1 for the correction", "known_error": "Twenty-four acceptors' levels were 0.26 eV from measured ones on average, and mostly too deep; formation energies were 0.5 eV off for Schottky and Frenkel pairs, nearly all in halides, and a like calculation of neutral oxygen vacancies was 0.8 eV off."}, "notes": ["Charges from +3 to −1 were calculated, in a supercell of 48 atoms whose images lie 10.1 Å apart. There, at one mean-value k-point, away from Γ, VASP relaxed 15 defect structures with PBEsol, and then, with r²SCAN, the best at each charge that the defect held. A relaxation stops, often at its first step in the second functional, once it is predicted to gain under 4 meV more in the first or 8 meV in the second, and that gain is counted. One that runs out of steps may have up to 50 meV left. The size correction (after Kumagai and Oba) uses a static permittivity of 7.7 to 8.9 by axis.", "Only the nearest neighbours are listed, so longer bonds may be left out.", "The remaining notes are on the crystal's structure and ground state.", "The gap in r²SCAN is typically 20 to 30% too narrow, by our tests."], "caution": "Some of these results are doubtful; see the notes after them.", "structure": {"cell": {"a": 8.388, "c": 5.562}, "sites": [["Ba", "4e", 0.1651, 0.6651, 0.4911], ["Mg", "2a", 0, 0, 0], ["Ge", "4e", 0.3589, 0.8589, 0.0421], ["O", "2c", 0, 0.5, 0.8394], ["O", "4e", 0.3612, 0.8612, 0.7315], ["O", "8f", 0.0792, 0.1829, 0.8142]], "relaxed_in": "r²SCAN", "starting_structure": "a calculated one from the Materials Project"}, "values": {"stable_charges": null, "transition_levels": null, "formation_energy_with_fermi_level_at_valence_band_top_eV": null, "formation_energy_with_fermi_level_in_mid_gap_eV": null}, "ground_state": {"method": "r²SCAN", "program": "our DFT code", "energy_above_hull_meV_per_atom": 0, "magnetic_order": "none"}, "notes_on_the_results": {"notes": ["The band edges are HSE06's, by our DFT code, 5.5 eV apart. Aligned by the mean electrostatic potential, HSE06's valence-band top lies 0.80 eV below r²SCAN's, and its conduction-band bottom 0.33 eV above r²SCAN's, whose gap is 4.39 eV with the supercell's settings. Unless it is said below, a deep level stays put while those edges move, so its depth changes by that edge's shift.", "The defect's levels aren't settled, since at a charge of +3 the whole cell rearranged. Started from the same rearrangement, the perfect supercell gains nothing that matters in PBEsol, so the rearrangement is the defect's own, and reaches too far for this cell.", "The study goes on without counting those runs of the defect, so none of the numbers below is settled. That leaves no calculated state at a charge of +3, though one there may be stable. It may lie far lower, so any formation energy below may be far too high, and any charge beyond those that were calculated is a guess. As the Fermi level rises through the gap, the defect's charge goes from +2 to 0, then −1. (+2/0) lies 0.73 eV above the valence-band top and 4.79 eV below the conduction-band bottom. It takes more than one electron at once (negative U), and there the charge +1 lies 0.33 eV higher. (0/−1) lies 1.41 eV above the valence-band top and 4.11 eV below the conduction-band bottom. A missing state could only deepen the acceptor level.", "At a charge of −1, it has 4 O at 1.98 Å, where Mg had 4 O at 1.97 Å. At a charge of 0, with one unpaired electron and 90% of the atoms' spin on two O, it has 4 O at 1.90 to 1.96 Å, where Mg had 4 O at 1.97 Å. At a charge of +2, with one unpaired electron and 56% of the atoms' spin on one O, it has 3 O at 1.86 to 1.89 Å, where Mg had 4 O at 1.97 Å (of which 1 O is now 2.43 Å away), and lies 0.4 Å off the site, and one O atom has moved 2.0 Å off its site, and two O have formed a bond of 1.40 Å.", "Formation energy, not settled: 0.70 eV with the Fermi level in mid-gap (0.59 eV at the valence-band top and −2.06 eV at the conduction-band bottom), under the conditions of growth that favour the defect most, with chemical potentials, counted from the elements at 0 K, of −2.84 eV for Li and −5.10 eV for Mg, in equilibrium with O₂ gas at 1000 K and 1 bar, solid Ba₂GeO₄ from the Materials Project, solid BaGeO₃ from OQMD and solid Li₂GeO₃ from the Materials Project. Where the energy is below zero, the defect would form until it had moved the Fermi level.", "At a charge of 0 the defect can capture an electron from the conduction-band bottom, which frees 4.11 eV. Its luminescence isn't settled, since its levels aren't, so these numbers are only for information. The atoms then move, by 5.3 amu^½ Å in mass-weighted distance, and give 1.61 eV to phonons, so the emission peaks at 2.50 eV. Of that relaxation, 0.43 eV is the correction for the cell's size, mostly for the ions' polarisation beyond it. The motion and its forces are only those within the cell. By the forces that set off that motion, the phonons' mean energy is 53 meV, and so the Huang–Rhys factor is 30. That makes the band 0.69 eV wide at half its height in the cold, and 0.78 eV at 300 K. The two states' parabolas cross 0.97 eV up, which is the classical barrier to capture without light. Any error in HSE06's gap passes into these energies.", "At a charge of +3 at least one starting structure didn't settle, or rearranged the whole cell, and is left out.", "These further numbers aren't settled. A state at a charge of +3 isn't counted, since the whole cell rearranged. If it is counted, then by r²SCAN's own states, at +3, +2, +1, 0 and −1, the uncounted state at a charge of +3 misses being stable by 0.02 eV."]}, "run_times": {"this_property": ["Our DFT code, r²SCAN single point (24 atoms, 24 k-points): 16 s on 4 vCPUs (AMD EPYC).", "Our DFT code, HSE06 single point with band energies (24 atoms, 16 k-points, bands at 1 k-point): 65 s on 16 vCPUs (AMD EPYC).", "Our DFT code, r²SCAN single point with band energies (24 atoms, 54 k-points, bands at 4 k-points): 25 s on 4 vCPUs (AMD EPYC).", "Our DFT code, r²SCAN DFPT Γ-point phonons, permittivity and Born charges with their ground state (24 atoms, 24 k-points, further k-points of its own for the field's response): 76 s on 16 vCPUs (AMD EPYC).", "pydefect, finite-size charge corrections, 18 runs: 2 to 3 s each on 4 vCPUs (AMD EPYC), summing to 38 s.", "Its runs, timed or not, include those on the perfect crystal, and any on an element, but not those behind its hull of competing phases."]}}